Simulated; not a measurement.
{"title": "HF breaking the C–Si back bond of (*Si)₂CF₂, on Si(100)-(2×1), with one F on each dimer atom (after 1 F₂)", "sort": "cleavage of a back bond", "process": "chemical etching, by neutral molecules or atoms in a vacuum, with no ions, light or solvent", "equation": "(*Si)₂CF₂ + HF(g) → (*Si)CHF₂ + *SiF", "notation": "A star marks an atom that is bound to the rest of the solid, a dot a dangling bond, and (g) one molecule or atom in the gas.", "surface": "Si(100)-(2×1), with one F on each dimer atom. C took the place of the reacting Si atom. The surface had already been through (*Si)₂(*SiF)CF + F₂(g) → (*Si)₂CF₂ + *SiF₂. Each earlier step gave the lowest such product that a search found, whatever its barrier.", "molecules": ["HF, hydrogen fluoride"], "series": [{"series": "A molecule breaks one of a surface atom's bonds (the etchant: HF; the proton's relay: none; the surface: Si(100)-(2×1), with one F on each dimer atom; the site: 1; the atom's end groups at first: F; the reacting element: C; the kind of bond: one to the solid; the earlier steps' gas: F₂)", "what_changes": "the number of earlier steps on that atom, and where an atom has unlike bonds the one that breaks", "here": "1, (*Si)₂CF₂, bond to *Si (a back bond), with H going to the reacting atom"}, {"series": "A molecule breaks one of a surface atom's bonds (the etchant: HX; the proton's relay: none; the surface: Si(100)-(2×1), with one X on each dimer atom; the site: 1; the bond: to *Si (a back bond), with H going to the reacting atom; the atom's end groups: X₂; the atom's bonds to the solid: 2; the earlier steps: 1 × X₂; the reacting element: C)", "what_changes": "the halogen X", "here": "F"}], "method": {"slab": "The slab was cut from the bulk crystal, with 7 atomic layers and an H-capped back. The lowest 2 layers and their H are held. For this record DFT relaxed all but the 32 held atoms of the slab's 82 (Si₅₅CH₁₆F₁₀), in a periodic cell of 10.87 by 10.87 Å at 90° (1.18 nm²) that is 25 Å high. The cell's sides and the held atoms' places were set beforehand, with our DFT code, another plane-wave PAW code.", "dft": "Plane-wave PAW DFT in VASP 6.6.1, with a cutoff of 500 eV, a 2×2 mesh of k-points shifted from Γ by 0.5 and 0.5 of a step, Gaussian smearing of 0.01 eV and a dipole correction. Each gas is one molecule in a box, at the same cutoff. The PAW datasets are VASP's C_GW_new, F_GW_new, H_GW and Si, whose projectors are applied in real space on slabs. Structures were converged on r²SCAN+rVV10's own forces, to 0.03 eV/Å unless a doubt says otherwise, by our optimiser, in which a learned potential only chooses the next point. Each energy is then a single point from a fresh start, with its total moment held at a whole number. Where a closed shell on a slab had orbitals that polarise easily, or a narrow gap, a start with opposed moments was tried too, and a triplet if that won, if the gap was narrow or, in r²SCAN+rVV10, if one atom had filled and empty levels close together. A molecule with a small gap was tried at other total moments. Other methods began from r²SCAN+rVV10's moments, and on a slab kept an open shell's total. The lowest state is given, and that search can miss a lower one. The values in HSE06-D3(BJ), rev-vdW-DF2 and RPBE are such single points on r²SCAN+rVV10's structures, and not those methods' own minima or saddles. RPBE has no dispersion term, so can put a state that dispersion binds, as it does a large adsorbed molecule, far too high. Short launches in RPBE start each run, seed its spins, and print the charges of r²SCAN+rVV10's orbitals, which they then hold still. Their energies and forces, of which VASP can warn, aren't used. HSE06's exact exchange is on VASP's coarser grid (PRECFOCK = Fast), which by an estimate puts about 1% of such cases off by 0.02 to 0.05 eV, or over 10% of a small value.", "search": "Paths were searched with the potential PET-MAD (PET-MAD-S 1.6, learned from r²SCAN without spin), with D3(BJ) added. From 2 choices of reacting atoms it relaxed 96 poses with the bonds half made, tried to climb from 2 of them to saddles, and drove the bonds from 10 other starts, and found 3 paths, repeats included. 2 of the lowest paths were then tried in DFT. The record gives one that runs downhill from the gas if there is one, and otherwise the lowest, preferring those without side reactions. Each saddle has a negative curvature in DFT, and was followed down on both sides. A lower path, or another reaction altogether, may exist. Any barrier between the gas and the path's start wasn't searched for in DFT. Beside those counts, a second search from 22 new starts, with another learned potential, offered DFT one further path. The lowest product was also sought by a second search, from new starts.", "clusters": "A value “on a cluster” is the slab's in HSE06-D3(BJ), plus the named method's less HSE06-D3(BJ)'s on CH13F3Si5, which is cut from each structure around the reacting atoms, with H on its 12 cut bonds. A gas is its own cluster. Those runs are PySCF's, all-electron and scalar-relativistic (X2C), with density fitting and no counterpoise correction. The functionals are in x2c-TZVPPall with added diffuse functions, and the VV10 and rVV10 terms are evaluated on densities that were converged without them. CCSD(T) is on restricted Hartree–Fock orbitals in x2c-TZVPPall, with a frozen core, and without the empty natural orbitals that MP2 and HSE06 hardly fill. MP2 adds those orbitals and the step to x2c-QZVPPall with diffuse functions, without extrapolating. Whatever the cluster leaves out, such as most of a molecule's binding by dispersion, stays the hybrid's. As a test of the cut, the change from r²SCAN+rVV10 to HSE06-D3(BJ) in the barrier differs by 0.04 eV between cluster and slab, or 2% of that value. In six steps of deposition, ωB97M-V's values on a cluster lay a mean 0.07 eV (6%) from its values on the whole slab in our DFT code, mostly binding more, and 0.19 eV (25%) for one adsorption.", "zero_point_terms": "They are harmonic, from the vibrations of 10 atoms at and around the reacting bonds, with all the others held. DFT's are from central differences of 0.03 Å, which soften the turning of an X–H, so that a free H₂'s or HF's reads up to about 200i cm⁻¹. "}, "known_errors": ["Where 17 saddles from the same search were set against experiments, mostly for small molecules on silicon and metals, r²SCAN+rVV10's energy from the gas was off by 0.38 eV on average (70% of their mean size), and too low in 16. Against seven measured activation energies of eliminations from silanes, halodisilanes and germanes in the gas, r²SCAN+rVV10 with zero-point terms was off by 0.18 eV on average (8%), and missed our mark on the changes between like reactions (0.28 eV off, or about 100% of their mean size). On those molecules ωB97M-V (7%) and CCSD(T) (5%) met our marks. The highest step of one atom's removal didn't predict the measured activation energies of eight whole etches of Si and SiO₂, and missed our mark. Three of those, all by halogens or their atoms, had a stage for which no path to a stable product was found, and the other five were off by 0.8 eV on average (about 80%). These checks, and any counts of repeated searches, are from calculations in our DFT code, another code. The quickest 26 of 28 steps that were searched afresh in both codes had the same sort of outcome, though in one a search found only a part of the path. Their r²SCAN+rVV10 barriers and other energies differed by a mean 0.018 eV (under 2%), and by at most 0.05 eV but for two reaction energies (0.13 and 0.28 eV), whose searches probably found different products. The other 2 weren't compared.", "In a random 44 steps with a whole barrier, a harder search from another seed moved that by a mean 0.04 eV (3%), and lowered no highest saddle by over 0.05 eV, but in two it found only a barrier 0.3 or 0.5 eV (5 or 48%) higher. Of eight with a partial or stray path, it lowered one by 1.05 eV (75% of those barriers' mean). Of 11 with no barrier, it gave a saddle in one. ", "Energies are electronic ones, extrapolated to no smearing, with no zero-point, thermal or entropy terms and no spin–orbit coupling. They hold for this slab and coverage, and the slab's size wasn't varied for this case.", "A surface that earlier steps prepared may not be in its lowest form. "], "reacting_bonds": {"mechanism_searched": "The reacting C atom gains H, and the Si atom from which it parts gains F.", "site_and_mechanism": "directly", "bonds_to_form": ["C49–H84", "Si48–F83"], "bonds_to_break": ["H84–F83", "C49–Si48"]}, "outcome": "One saddle was found on the path.", "values": [{"quantity": "barrier", "definition": "The energy of the saddle less that of the path's start.", "eV": {"r²SCAN+rVV10": 2.08, "CCSD(T) on a cluster": 2.4, "HSE06-D3(BJ)": 2.19, "rev-vdW-DF2": 1.96, "RPBE": 2.01, "ωB97M-V on a cluster": 2.26}, "agreement": "The slab's 3 methods with dispersion span 0.23 eV, or 11% of r²SCAN+rVV10's value.", "zero_point_term_to_add_eV": {"r²SCAN+rVV10": -0.11}}, {"quantity": "saddle's energy from the gas", "definition": "The energy of the saddle less that of the reactants apart. It's negative where the saddle lies below the gas's level.", "eV": {"r²SCAN+rVV10": 1.73, "CCSD(T) on a cluster": 2.17, "HSE06-D3(BJ)": 1.97, "rev-vdW-DF2": 1.7, "RPBE": 2.12, "ωB97M-V on a cluster": 2.0}, "agreement": "The slab's 3 methods with dispersion agree on the sign, and span 0.27 eV, or 16% of r²SCAN+rVV10's value. RPBE, without dispersion, has the same sign as r²SCAN+rVV10.", "zero_point_term_to_add_eV": {"r²SCAN+rVV10": -0.05}}, {"quantity": "reverse barrier", "definition": "The energy of the saddle less that of the path's end.", "eV": {"r²SCAN+rVV10": 2.98, "CCSD(T) on a cluster": 3.35, "HSE06-D3(BJ)": 3.08, "rev-vdW-DF2": 2.72, "RPBE": 2.83, "ωB97M-V on a cluster": 3.22}, "agreement": "The slab's 3 methods with dispersion span 0.36 eV, or 12% of r²SCAN+rVV10's value.", "zero_point_term_to_add_eV": {"r²SCAN+rVV10": -0.2}}, {"quantity": "largest rise", "definition": "Each method's own largest rise from one state to a later one, between the reactants and the products, among the states that it calculated. In r²SCAN+rVV10 it's from the path's start to the saddle.", "eV": {"r²SCAN+rVV10": 2.08, "CCSD(T) on a cluster": 2.4, "HSE06-D3(BJ)": 2.19, "rev-vdW-DF2": 1.96, "RPBE": 2.12, "ωB97M-V on a cluster": 2.26}, "agreement": "The slab's 3 methods with dispersion span 0.23 eV, or 11% of r²SCAN+rVV10's value.", "zero_point_term_to_add_eV": {"r²SCAN+rVV10": -0.11}}, {"quantity": "adsorption energy", "definition": "The energy of the path's start less that of the reactants apart. It's negative where the gas binds, before it reacts. Only places near the reacting sites were searched.", "eV": {"r²SCAN+rVV10": -0.35, "CCSD(T) on a cluster": -0.23, "HSE06-D3(BJ)": -0.23, "rev-vdW-DF2": -0.26, "RPBE": 0.12, "ωB97M-V on a cluster": -0.26}, "agreement": "The slab's 3 methods with dispersion agree on the sign, and span 0.12 eV, or 34% of r²SCAN+rVV10's value. RPBE, without dispersion, has the opposite sign to r²SCAN+rVV10.", "zero_point_term_to_add_eV": {"r²SCAN+rVV10": 0.06}}, {"quantity": "reaction energy", "definition": "The energy of the path's end less that of the reactants apart. It's negative where the step releases energy. The product is the minimum in which this path ends, and may not be the lowest.", "eV": {"r²SCAN+rVV10": -1.24, "CCSD(T) on a cluster": -1.17, "HSE06-D3(BJ)": -1.11, "rev-vdW-DF2": -1.03, "RPBE": -0.7, "ωB97M-V on a cluster": -1.22}, "agreement": "The slab's 3 methods with dispersion agree on the sign, and span 0.21 eV, or 17% of r²SCAN+rVV10's value. RPBE, without dispersion, has the same sign as r²SCAN+rVV10.", "zero_point_term_to_add_eV": {"r²SCAN+rVV10": 0.15}}, {"quantity": "reaction energy to the lowest product found", "definition": "The same equation's energy, to the lowest product of a separate search over sites and conformers, which a learned potential proposed and DFT relaxed. No path to that product was calculated. This case's series take this value. Its route or site: directly. In it Si41 is bonded to F83, Si37, Si50 and Si34; C49 is bonded to H84, F81, F73 and Si48; F83 is bonded to Si41; H84 is bonded to C49.", "eV": {"r²SCAN+rVV10": -1.36, "HSE06-D3(BJ)": -1.19, "rev-vdW-DF2": -1.13, "RPBE": -0.69}, "agreement": "The slab's 3 methods with dispersion agree on the sign, and span 0.23 eV, or 17% of r²SCAN+rVV10's value. RPBE, without dispersion, has the same sign as r²SCAN+rVV10."}], "rate_constants": {"about": "log₁₀ of rates in s⁻¹ over one saddle at one site, by harmonic transition-state theory. Each takes its method's energies, and r²SCAN+rVV10's quantum vibrations of the atoms that the zero-point terms cover, with those under 50 cm⁻¹ raised to that. The spread is that of the methods with dispersion. It isn't the whole error, since tunnelling, other paths, anharmonic motion and the other atoms' entropy are left out. None is given where a barrier is too low for the theory, or from a molecule that the method binds by under 3kT. They haven't been checked against measurements, and aren't rates of growth or etching.", "tables": [{"of": "From the gas over the saddle. It's for a free site and an ideal gas at 1 Torr, and holds while adsorbed molecules mostly desorb again. None is given where they would mostly fill the site.", "rates": [{"celsius": 25, "log10_per_second": {"r²SCAN+rVV10": -25.3, "CCSD(T) on a cluster": -32.7, "HSE06-D3(BJ)": -29.3, "rev-vdW-DF2": -24.7, "RPBE": -31.9, "ωB97M-V on a cluster": -29.8}, "spread_in_decades": 8.0}, {"celsius": 250, "log10_per_second": {"r²SCAN+rVV10": -13.1, "CCSD(T) on a cluster": -17.4, "HSE06-D3(BJ)": -15.4, "rev-vdW-DF2": -12.8, "RPBE": -16.9, "ωB97M-V on a cluster": -15.7}, "spread_in_decades": 4.6}, {"celsius": 600, "log10_per_second": {"r²SCAN+rVV10": -6.6, "CCSD(T) on a cluster": -9.1, "HSE06-D3(BJ)": -7.9, "rev-vdW-DF2": -6.3, "RPBE": -8.8, "ωB97M-V on a cluster": -8.1}, "spread_in_decades": 2.8}]}, {"of": "From the path's start over the saddle. The molecule can desorb instead, so this doesn't rank gases by how readily they react.", "rates": [{"celsius": 25, "log10_per_second": {"r²SCAN+rVV10": -21.1, "CCSD(T) on a cluster": -26.4, "HSE06-D3(BJ)": -22.9, "rev-vdW-DF2": -18.9, "RPBE": null, "ωB97M-V on a cluster": -24.0}, "spread_in_decades": 7.5}, {"celsius": 250, "log10_per_second": {"r²SCAN+rVV10": -6.7, "CCSD(T) on a cluster": -9.8, "HSE06-D3(BJ)": -7.8, "rev-vdW-DF2": -5.5, "RPBE": null, "ωB97M-V on a cluster": -8.4}, "spread_in_decades": 4.3}, {"celsius": 600, "log10_per_second": {"r²SCAN+rVV10": 0.9, "CCSD(T) on a cluster": null, "HSE06-D3(BJ)": null, "rev-vdW-DF2": null, "RPBE": null, "ωB97M-V on a cluster": null}}]}, {"of": "Backwards from the path's end over the saddle.", "rates": [{"celsius": 25, "log10_per_second": {"r²SCAN+rVV10": -34.3, "CCSD(T) on a cluster": -40.5, "HSE06-D3(BJ)": -36.0, "rev-vdW-DF2": -30.0, "RPBE": -31.8, "ωB97M-V on a cluster": -38.4}, "spread_in_decades": 10.5}, {"celsius": 250, "log10_per_second": {"r²SCAN+rVV10": -13.9, "CCSD(T) on a cluster": -17.4, "HSE06-D3(BJ)": -14.9, "rev-vdW-DF2": -11.4, "RPBE": -12.4, "ωB97M-V on a cluster": -16.2}, "spread_in_decades": 6.0}, {"celsius": 600, "log10_per_second": {"r²SCAN+rVV10": -2.9, "CCSD(T) on a cluster": -5.1, "HSE06-D3(BJ)": -3.5, "rev-vdW-DF2": -1.5, "RPBE": -2.1, "ωB97M-V on a cluster": -4.3}, "spread_in_decades": 3.6}]}]}, "states": {"about": "All of these are r²SCAN+rVV10's, unless a key names another method. An atom's number is its place in the cell, and a bonded neighbour is any atom within about 1.3 times the sum of the covalent radii, which at a saddle can be a mere contact. Energies count from the surface before the step, with any arriving gas far away. An imaginary wavenumber is from DFT's curvature along a direction that the optimiser's model gave, so its size is roughly a lower limit. Stiff vibrations are the harmonic ones above 1300 cm⁻¹, of the atoms around the reacting bonds alone. A slab's gap and edges are those of the whole thin slab at its k-points, surface states and underside included, so they aren't the material's own. Those points omit Γ, so they can overstate even the slab's gap, and serve only to compare states. Where a molecule has no bound empty level, its LUMO is a state of its box. The dipole is the whole cell's, and is positive where its positive end is on top. Bader's charges are left out where their basins were doubtful, and on a slab with covalent bonds between like atoms, where their signs can mislead. Hirshfeld's are on another scale, and are usually several times smaller. ", "in_order": [{"state": "the surface before the step", "is": "a minimum", "lengths_Å": {"C49–Si48": 2.0}, "bonded_neighbours_Å": {"Si48": "C49 2.00, Si36 2.35, Si33 2.36, Si56 2.41", "C49": "F81 1.38, F73 1.39, Si48 2.00, Si41 2.00"}, "hirshfeld_charges_e": {"Si48": 0.07, "C49": 0.04}, "gap_eV": {"r²SCAN+rVV10": 1.45, "HSE06-D3(BJ)": 1.92}, "band_edges_from_the_vacuum_eV": {"r²SCAN+rVV10": {"highest_filled": -6.8, "lowest_empty": -5.35}, "HSE06-D3(BJ)": {"highest_filled": -7.17, "lowest_empty": -5.25}}, "dipole_e_Å": -1.02}, {"state": "the arriving gas", "is": "a molecule of HF", "lengths_Å": {"H84–F83": 0.92}, "stiff_vibrations_per_cm": [4055], "bonded_neighbours_Å": {"F83": "H84 0.92", "H84": "F83 0.92"}, "hirshfeld_charges_e": {"F83": -0.22, "H84": 0.22}, "homo_lumo_gap_eV": {"r²SCAN+rVV10": 9.72, "HSE06-D3(BJ)": 10.73}}, {"state": "the path's start", "is": "a minimum", "energy_eV": -0.35, "lengths_Å": {"C49–H84": 3.44, "Si48–F83": 3.19, "H84–F83": 0.93, "C49–Si48": 2.01}, "stiff_vibrations_per_cm": [3858], "bonded_neighbours_Å": {"Si48": "C49 2.01, Si33 2.36, Si36 2.36, Si56 2.42", "C49": "F81 1.38, F73 1.40, Si41 1.99, Si48 2.01", "F83": "H84 0.93", "H84": "F83 0.93"}, "hirshfeld_charges_e": {"Si48": 0.08, "C49": 0.04, "F83": -0.17, "H84": 0.18}, "gap_eV": {"r²SCAN+rVV10": 1.46, "HSE06-D3(BJ)": 1.93}, "dipole_e_Å": -0.9}, {"state": "the saddle", "is": "a saddle", "energy_eV": 1.73, "lengths_Å": {"C49–H84": 1.44, "Si48–F83": 2.11, "H84–F83": 1.15, "C49–Si48": 2.58}, "angles_deg": {"F83–H84–C49": 170, "Si48–C49–H84": 45, "H84–F83–Si48": 62, "C49–Si48–F83": 66}, "imaginary_wavenumber_per_cm": 1111, "stiff_vibrations_per_cm": [1653], "bonded_neighbours_Å": {"Si48": "H84 1.87, F83 2.11, Si33 2.34, Si56 2.38, Si36 2.41", "C49": "F81 1.38, F73 1.39, Si41 1.95", "F83": "H84 1.15, Si48 2.11", "H84": "F83 1.15, Si48 1.87"}, "hirshfeld_charges_e": {"Si48": 0.14, "C49": 0.04, "F83": -0.16, "H84": 0.05}, "gap_eV": {"r²SCAN+rVV10": 1.39, "HSE06-D3(BJ)": 1.86}, "dipole_e_Å": -1.09}, {"state": "the path's end", "is": "a minimum", "energy_eV": -1.24, "lengths_Å": {"C49–H84": 1.09, "Si48–F83": 1.63, "H84–F83": 2.2, "C49–Si48": 3.88}, "stiff_vibrations_per_cm": [1349, 3066], "bonded_neighbours_Å": {"Si48": "F83 1.63, Si36 2.32, Si56 2.33, Si33 2.37", "C49": "H84 1.09, F81 1.35, F73 1.39, Si41 1.96", "F83": "Si48 1.63", "H84": "C49 1.09"}, "hirshfeld_charges_e": {"Si48": 0.16, "C49": 0.07, "F83": -0.15, "H84": 0.02}, "gap_eV": {"r²SCAN+rVV10": 1.59, "HSE06-D3(BJ)": 2.06}, "dipole_e_Å": -1.07}]}, "structures": {"about": "Positions in Å of the reacting groups and the atoms that hold them, with the vacuum along +z. The minima and saddles are r²SCAN+rVV10's. The slab is periodic in its plane, so two bonded atoms may be printed a cell apart.", "the path's start": "Si33 -0.02 5.45 12.44; Si36 2.76 2.78 12.30; Si41 4.01 6.66 13.63; Si48 1.50 4.18 13.73; C49 2.75 5.48 14.61; Si56 0.59 2.31 14.95; F73 1.99 6.37 15.37; F81 3.49 4.75 15.53; F83 -0.30 5.31 16.11; H84 -0.04 6.12 16.51", "the saddle": "Si33 -0.06 5.45 12.38; Si36 2.76 2.83 12.37; Si41 4.09 6.72 13.65; Si48 1.25 4.08 13.76; C49 3.00 5.63 14.84; Si56 0.49 2.18 14.97; F73 2.82 6.44 15.96; F81 3.75 4.56 15.31; F83 0.51 5.21 15.38; H84 1.59 5.40 15.04", "the path's end": "Si33 0.03 5.44 12.44; Si36 2.73 2.65 12.20; Si41 4.15 6.97 13.84; Si48 1.38 3.89 13.63; C49 3.05 6.86 15.46; Si56 0.48 2.18 14.93; F73 3.03 8.19 15.87; F81 3.65 6.15 16.45; F83 2.52 4.58 14.55; H84 2.01 6.56 15.38"}, "run_times": ["search for the lowest product with the learned potential PET-MAD and D3(BJ), 2 runs (82 to 84 atoms): 157 to 323 s each on 16 vCPUs (AMD EPYC).", "relaxations with the learned potential PET-MAD and D3(BJ) (82 atoms): 201 s on 8 vCPUs (AMD EPYC).", "search for the step's paths with the learned potential PET-MAD and D3(BJ) (84 atoms): 2,208 s on 16 vCPUs (AMD EPYC).", "starts for a second search with the learned potential PET-MAD and D3(BJ) (84 atoms): 299 s on 8 vCPUs (AMD EPYC).", "searches for saddles and their ends with a learned potential, and not DFT (84 atoms): 60 s on one shared H100.", "single points on a second search's paths with the learned potential PET-MAD and D3(BJ) (84 atoms): 64 s on 4 vCPUs (AMD EPYC).", "first guesses at the step's saddles with the learned potential PET-MAD and D3(BJ) (84 atoms): 244 s on 16 vCPUs (AMD EPYC).", "relaxations with a learned potential, and not DFT (84 atoms): 37 s on one shared H100.", "checks of the proposed structures with the learned potential PET-MAD and D3(BJ) (84 atoms): 17 s on 8 vCPUs (Intel Xeon).", "single points of a molecule or a capped cluster in HSE06-D3(BJ), ωB97M-V, r²SCAN+rVV10, in a triple-zeta basis, in PySCF, 5 runs (2 to 22 atoms): 10 to 234 s each on 8 vCPUs (AMD EPYC, Intel Xeon).", "CCSD(T) of a molecule or a capped cluster in a triple-zeta basis, with MP2 in a quadruple-zeta one, in PySCF, 4 runs (20 to 22 atoms): 535 to 1,562 s each on 16 vCPUs (AMD EPYC, Intel Xeon).", "CCSD(T) of a molecule or a capped cluster in a triple-zeta basis, with MP2 in a quadruple-zeta one, in PySCF (2 atoms): 10 s on 8 vCPUs (AMD EPYC)."]}